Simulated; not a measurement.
{"formula": "CuAl2O4", "space_group": "P1", "property": "Bader charges", "method": {"name": "r²SCAN+U (U = 3 eV on Cu), with Bader's analysis of the density", "program": "our DFT code", "known_error": "In our tests on over 100 crystals, our DFT code's and VASP's mean charges of an element differed by 0.01 e in the median, and by about 0.3 e at most, in perchlorates, where our DFT code's match a calculation with all the electrons."}, "notes": ["Sites are numbered by element in the order of the structure's list, and are given only where an element's atoms differ by 0.05 e or more.", "A Bader charge is not an oxidation state: in a salt it's usually smaller, and in an alloy it also counts how the atoms share the space.", "Our own script averages the atoms' charges, and gives any maximum of the density on a bond between two like atoms of a non-metal or metalloid to those atoms.", "The remaining notes are on the crystal's structure and ground state.", "In our tests on ten oxides and oxychlorides of divalent Cu, the gap in r²SCAN with a U missed measured ones by 0.4 eV on average, and was from 1.0 too narrow to 0.4 too wide.", "r²SCAN+U can choose the wrong magnetic order, or give one to a crystal that really has none.", "With a U, an order of the d orbitals can distort a crystal far more than it really does."], "caution": "The crystal's structure or ground state is in some doubt; see the notes after the results.", "structure": {"cell": {"a": 5.68, "b": 5.71, "c": 23.467, "alpha": 89.78, "beta": 84.28, "gamma": 60.58}, "sites": [["Cu", "1a", 0, 0, 0], ["Cu", "1a", 0.0479, 0.4832, 0.9241], ["Cu", "1a", 0.2069, 0.3928, 0.2008], ["Cu", "1a", 0.2544, 0.8766, 0.1239], ["Cu", "1a", 0.3741, 0.3177, 0.4785], ["Cu", "1a", 0.4532, 0.2739, 0.324], ["Cu", "1a", 0.5982, 0.2142, 0.5983], ["Cu", "1a", 0.6521, 0.6741, 0.5261], ["Cu", "1a", 0.7961, 0.6074, 0.7998], ["Cu", "1a", 0.8467, 0.0856, 0.7233], ["Al", "1a", 0.0136, 0.9988, 0.498], ["Al", "1a", 0.0904, 0.7205, 0.5997], ["Al", "1a", 0.0971, 0.2074, 0.5986], ["Al", "1a", 0.1463, 0.9307, 0.2746], ["Al", "1a", 0.1905, 0.4096, 0.7012], ["Al", "1a", 0.291, 0.1142, 0.8002], ["Al", "1a", 0.2907, 0.6047, 0.7994], ["Al", "1a", 0.3925, 0.8085, 0.9015], ["Al", "1a", 0.4067, 0.7997, 0.3991], ["Al", "1a", 0.4935, 0.0007, 0.9995], ["Al", "1a", 0.4962, 0.5082, 0.9999], ["Al", "1a", 0.5303, 0.7447, 0.6771], ["Al", "1a", 0.5973, 0.2041, 0.1015], ["Al", "1a", 0.6998, 0.3957, 0.1996], ["Al", "1a", 0.7043, 0.901, 0.1992], ["Al", "1a", 0.7319, 0.1413, 0.8766], ["Al", "1a", 0.7992, 0.6076, 0.3012], ["Al", "1a", 0.9033, 0.7973, 0.3997], ["Al", "1a", 0.9042, 0.3063, 0.3991], ["Al", "1a", 0.9369, 0.5354, 0.0764], ["O", "1a", 0.0206, 0.7194, 0.7513], ["O", "1a", 0.0339, 0.246, 0.7486], ["O", "1a", 0.0625, 0.4751, 0.3528], ["O", "1a", 0.1007, 0.9552, 0.3514], ["O", "1a", 0.1041, 0.9519, 0.8496], ["O", "1a", 0.1103, 0.4508, 0.8418], ["O", "1a", 0.1928, 0.6888, 0.4448], ["O", "1a", 0.197, 0.1258, 0.4439], ["O", "1a", 0.2197, 0.1141, 0.9523], ["O", "1a", 0.2412, 0.6395, 0.9479], ["O", "1a", 0.2668, 0.8806, 0.5529], ["O", "1a", 0.271, 0.3789, 0.5608], ["O", "1a", 0.3091, 0.3463, 0.0492], ["O", "1a", 0.3172, 0.8433, 0.0422], ["O", "1a", 0.3585, 0.5757, 0.6534], ["O", "1a", 0.364, 0.083, 0.6526], ["O", "1a", 0.4232, 0.5067, 0.153], ["O", "1a", 0.4452, 0.0365, 0.1477], ["O", "1a", 0.4561, 0.2772, 0.754], ["O", "1a", 0.474, 0.769, 0.756], ["O", "1a", 0.5171, 0.7412, 0.2473], ["O", "1a", 0.5311, 0.2312, 0.2433], ["O", "1a", 0.5526, 0.9791, 0.8543], ["O", "1a", 0.5708, 0.4822, 0.851], ["O", "1a", 0.6155, 0.9136, 0.3511], ["O", "1a", 0.6156, 0.4778, 0.3504], ["O", "1a", 0.6592, 0.6733, 0.954], ["O", "1a", 0.6766, 0.1644, 0.9554], ["O", "1a", 0.7124, 0.6437, 0.4394], ["O", "1a", 0.7454, 0.1299, 0.4419], ["O", "1a", 0.7567, 0.374, 0.0542], ["O", "1a", 0.7765, 0.877, 0.0506], ["O", "1a", 0.8383, 0.8592, 0.5472], ["O", "1a", 0.8495, 0.3181, 0.5445], ["O", "1a", 0.865, 0.0688, 0.1537], ["O", "1a", 0.8813, 0.5591, 0.1546], ["O", "1a", 0.8986, 0.5602, 0.65], ["O", "1a", 0.9087, 0.0595, 0.6397], ["O", "1a", 0.9665, 0.7673, 0.2528], ["O", "1a", 0.9794, 0.276, 0.2508]], "relaxed_in": "r²SCAN+U (U = 3 eV on Cu)", "starting_structure": "a calculated one from the Materials Project"}, "values": {"mean_charges_e": {"Cu": 1.22, "Al": 2.58, "O": -1.6}, "charges_of_unlike_sites_e": {"Cu1": 1.22, "Cu2": 1.2, "Cu3": 1.22, "Cu4": 1.2, "Cu5": 1.25, "Cu6": 1.23, "Cu7": 1.23, "Cu8": 1.21, "Cu9": 1.22, "Cu10": 1.2, "O1": -1.49, "O2": -1.47, "O3": -1.63, "O4": -1.73, "O5": -1.72, "O6": -1.46, "O7": -1.63, "O8": -1.62, "O9": -1.49, "O10": -1.48, "O11": -1.62, "O12": -1.47, "O13": -1.73, "O14": -1.46, "O15": -1.66, "O16": -1.66, "O17": -1.49, "O18": -1.48, "O19": -1.63, "O20": -1.63, "O21": -1.73, "O22": -1.45, "O23": -1.68, "O24": -1.64, "O25": -1.61, "O26": -1.61, "O27": -1.63, "O28": -1.63, "O29": -1.64, "O30": -1.6, "O31": -1.68, "O32": -1.63, "O33": -1.5, "O34": -1.47, "O35": -1.63, "O36": -1.64, "O37": -1.72, "O38": -1.47, "O39": -1.68, "O40": -1.63}, "mean_basin_volumes_Å3": {"Cu": 9.6, "Al": 3.3, "O": 12.4}}, "ground_state": {"method": "r²SCAN+U", "program": "our DFT code", "energy_above_hull_meV_per_atom": 69, "magnetic_order": "ferrimagnetic"}, "notes_on_the_results": {"notes": ["The remaining notes are on the crystal's structure and ground state.", "The crystal's relaxation began in space group Cm with 70 atoms in the primitive cell, and didn't keep that symmetry.", "Another structure of this formula, one from the Materials Project in space group I4_1/amd, lies 27 meV per atom below the crystal.", "Its opposed Cu moments are equal, as in an antiferromagnet, and it counts as ferrimagnetic only because no symmetry relates their sites."]}, "run_times": {"this_property": ["Our DFT code, r²SCAN+U single point with Bader charges (70 atoms, 112 k-points, spin-polarised): 8.4 min on 32 vCPUs (AMD EPYC)."]}}